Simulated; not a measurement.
{"material": "CuPd(110) on Sr₂TiO₄(001) (K₂NiF₄ structure)", "family": "metal films on oxides and halides", "design": {"metal": "CuPd(110)", "substrate": "Sr2TiO4(001)"}, "interface": "CuPd(110) on Sr₂TiO₄(001) (K₂NiF₄ structure)", "metal_structure": "caesium chloride", "model": "A clean film on a clean face, at 0 K. It is strained to a common cell with at least six of its atoms to a layer, and never to a smaller one or a multiple of that, even where the two lattices match, so it usually meets the face at many different sites. The work of adhesion is the work to part them, or twice the metal's surface energy if that is less. The contact angle follows from it by the Young–Dupré equation.", "method": "r²SCAN+rVV10 with PAW at 450 eV, in the DFT code. The learned potential PET-MAD searched for the face's reconstruction and the film's placing, and DFT relaxed the lowest that it found, with the ceramic's lower half held and the film's outer layers rigid. There is no dipole correction. Each material's crystal and surface energy, and an insulator's band edges, were calculated once beforehand, and aren't among this design's timed runs.", "check_against_measurements": {"summary": "The work of adhesion was compared with published wetting, mostly read at second hand (Harding 1970, Ogino 1973, Li 1992, Gladkikh 2015, and others). Nearly all is of liquid drops, whose works were divided by 0.78, the median ratio of the liquids' measured tensions to the calculated surface energies. On 46 pairs, changes were 0.73 J/m² off, against 0.84 for predicting none, but changes of substrate alone were no better than predicting none, and Fe, Co and Ni on silica came out about 1 J/m² too low. So the least change is supported only for a change of metal. A single contact angle, fitted to all pairs, does better, at 0.60. Pairs that reacted in the laboratory were left out, though some are allowed here, such as Ti on MgO. The angle was not scored, and the height and the barrier are unchecked. Three pairs that were found later, on Y₂O₃ and BaTiO₃, were missed by 0.4 to 0.6 J/m², and leave those figures nearly as they are. Only 16 of the listed crystals were compared, so the rest are unchecked, as are films of Sb, Bi and compounds.", "properties": {"work of adhesion": {"bar": "missed, with an error in a change of 0.73 J/m² where at most 0.45 was allowed, and 73% of signs right where 80% were needed", "least_change_taken_as_resolved": "0.8 J/m²"}}, "failed": {"a work of adhesion's change between two substrates": "an error in a change of 0.68 J/m², against a bar of 0.45 and 0.60 for predicting no change"}}, "warnings": ["There is no Hubbard U, and no spin unless the metal is a magnet, so electrons that pass to the oxide's cations are poorly described.", "The film is perfectly ordered, and none of its elements is let gather at a face. Its contact angle is only formal."], "work_of_adhesion_J_per_m2": 1.08, "work_to_part_J_per_m2": 1.08, "work_to_part_before_sides_relax_J_per_m2": 1.33, "work_to_part_by_PET_MAD_J_per_m2": 0.67, "given_back_as_sides_relax_J_per_m2": {"film": 0.16, "ceramic": 0.08}, "contact_angle_degrees": 116, "metal_surface_energy_J_per_m2": 1.95, "ceramic_surface_energy_mean_of_both_faces_J_per_m2": 0.91, "first_layer_above_highest_ceramic_atom_angstrom": 2.4, "first_layer_to_nearest_ceramic_atom": {"Cu–O": {"least_angstrom": 1.91, "mean_angstrom": 2.96, "film_atoms": 6, "film_atoms_near_the_least": 1, "near_means_within_angstrom": 0.35}, "Cu–Sr": {"least_angstrom": 2.97, "mean_angstrom": 3.22, "film_atoms": 6, "film_atoms_near_the_least": 3, "near_means_within_angstrom": 0.35}, "Cu–Ti": {"least_angstrom": 4.16, "mean_angstrom": 4.79, "film_atoms": 6, "film_atoms_near_the_least": 1, "near_means_within_angstrom": 0.35}, "Pd–O": {"least_angstrom": 2.23, "mean_angstrom": 3.0, "film_atoms": 6, "film_atoms_near_the_least": 1, "near_means_within_angstrom": 0.35}, "Pd–Sr": {"least_angstrom": 2.96, "mean_angstrom": 3.21, "film_atoms": 6, "film_atoms_near_the_least": 3, "near_means_within_angstrom": 0.35}, "Pd–Ti": {"least_angstrom": 4.29, "mean_angstrom": 4.82, "film_atoms": 6, "film_atoms_near_the_least": 1, "near_means_within_angstrom": 0.35}}, "in_the_top_angstrom_of_a_cell_of_the_bare_face": "1 O and 1 Sr", "area_angstrom2": 75.1, "film_principal_strains": [0.0329, -0.0262], "angle_as_laid_between_film_shortest_in_plane_bond_and_face_shortest_repeat_degrees": 7.1, "k_mesh": [3, 3, 1], "electron_barrier_with_HSE06_edges_eV": 1.39, "ceramic_HSE06_gap_on_its_mesh_eV": 3.54, "barrier_range_over_the_middle_atoms_eV": 0.79, "barrier_definition": "The bulk's HSE06 conduction edge, lined up on the electrostatic potential at the slab's middle atoms, less the slab's r²SCAN+rVV10 Fermi level. The range is the span of those atoms' line-ups. That span is between single sites of a thin, relaxed slab, and isn't the mean's error. In 173 test designs the innermost atoms alone moved the mean by at most about 0.25 eV.", "bulk_HSE06_and_r2SCAN_edges_seconds_on_16_CPUs": 85, "crystals": ["Sr₂TiO₄ is indexed in I4/mmm, with a = 3.875 Å, c = 12.558 Å, as DFT relaxed it. It started from the Crystallography Open Database's entry 1517788, which PET-MAD relaxed first.", "CuPd is indexed in Pm-3m, with a = 2.966 Å, as DFT relaxed it. It started from the Crystallography Open Database's entry 9008813, which PET-MAD relaxed first."], "structure_relaxed_by_PET_MAD": {"cell_angstrom": [[3.875, 7.75, 0.0], [-7.75, 3.875, 0.0], [0.0, 0.0, 30.28]], "elements": ["O", "O", "O", "O", "O", "Sr", "Sr", "Sr", "Sr", "Sr", "Ti", "Ti", "Ti", "Ti", "Ti", "O", "O", "O", "O", "O", "O", "O", "O", "O", "O", "Sr", "Sr", "Sr", "Sr", "Sr", "O", "O", "O", "O", "O", "O", "O", "O", "O", "O", "Sr", "Sr", "Sr", "Sr", "Sr", "Ti", "Ti", "Ti", "Ti", "Ti", "O", "O", "O", "O", "O", "O", "O", "O", "O", "O", "Sr", "Sr", "Sr", "Sr", "Sr", "O", "O", "O", "O", "O", "Pd", "Pd", "Pd", "Pd", "Pd", "Pd", "Cu", "Cu", "Cu", "Cu", "Cu", "Cu", "Pd", "Pd", "Pd", "Pd", "Pd", "Pd", "Cu", "Cu", "Cu", "Cu", "Cu", "Cu", "Pd", "Pd", "Pd", "Pd", "Pd", "Pd", "Cu", "Cu", "Cu", "Cu", "Cu", "Cu", "Pd", "Pd", "Pd", "Pd", "Pd", "Pd", "Cu", "Cu", "Cu", "Cu", "Cu", "Cu"], "positions_angstrom": [[-3.874, 3.878, 5.5], [-3.874, 7.753, 5.5], [0.001, 0.003, 5.5], [0.001, 3.878, 5.5], [0.001, 7.753, 5.5], [-1.941, 5.809, 5.659], [-1.941, 9.684, 5.659], [-5.816, 5.809, 5.659], [1.934, 5.809, 5.659], [-1.941, 1.934, 5.659], [-3.876, 3.873, 7.447], [-3.876, 7.748, 7.447], [-3.876, 11.623, 7.447], [-0.001, 3.873, 7.447], [-0.001, 7.748, 7.447], [-1.939, 3.872, 7.456], [-1.939, 7.747, 7.456], [-5.814, 3.872, 7.456], [1.936, 3.872, 7.456], [1.936, 7.747, 7.456], [-3.879, 5.811, 7.457], [-3.879, 9.686, 7.457], [-0.004, 1.936, 7.457], [-0.004, 5.811, 7.457], [-0.004, 9.686, 7.457], [-1.938, 5.812, 9.307], [-1.938, 9.687, 9.307], [-5.812, 5.812, 9.307], [1.938, 5.812, 9.307], [-1.938, 1.938, 9.307], [-3.875, 3.875, 9.466], [-3.875, 7.75, 9.466], [0.0, 0.0, 9.466], [0.0, 3.875, 9.466], [0.0, 7.75, 9.466], [-1.968, 5.818, 11.828], [-1.93, 9.68, 11.78], [-5.762, 5.816, 11.832], [1.933, 5.779, 11.771], [-1.934, 1.97, 11.766], [-3.884, 3.832, 11.958], [-3.885, 7.795, 11.959], [-0.014, -0.021, 11.952], [0.014, 3.868, 11.954], [0.024, 7.78, 11.952], [-1.935, 5.817, 13.74], [-1.936, 9.689, 13.835], [-5.812, 5.81, 13.788], [1.937, 5.816, 13.83], [-1.937, 1.939, 13.817], [-3.863, 5.814, 13.899], [-3.871, 9.686, 13.768], [0.016, 1.94, 13.764], [-0.01, 5.814, 13.787], [0.003, 9.688, 13.773], [-1.935, 3.897, 13.807], [-1.937, 7.735, 13.818], [-5.805, 3.882, 13.804], [1.946, 3.862, 13.82], [1.944, 7.753, 13.746], [-3.868, 3.879, 15.658], [-3.873, 7.764, 15.656], [-0.008, -0.004, 15.624], [-0.002, 3.868, 15.615], [0.007, 7.766, 15.634], [-1.859, 5.81, 15.909], [-1.938, 9.684, 15.731], [-5.884, 5.794, 15.852], [1.955, 5.839, 15.716], [-1.929, 1.936, 15.702], [-4.38, 9.698, 18.476], [-2.381, 13.492, 18.039], [-6.99, 10.882, 18.499], [-5.036, 14.877, 18.459], [-9.553, 12.243, 18.444], [-7.6, 16.113, 18.575], [-4.726, 12.298, 18.505], [-6.548, 8.289, 18.471], [-7.263, 13.498, 18.476], [-9.374, 9.699, 17.844], [-9.844, 14.806, 18.402], [-11.868, 10.954, 18.566], [-3.372, 11.623, 20.549], [-5.316, 7.816, 20.639], [-5.951, 12.946, 20.604], [-7.952, 9.049, 20.459], [-8.554, 14.263, 20.567], [-10.421, 10.312, 20.496], [-5.662, 10.366, 20.583], [-3.612, 14.188, 20.426], [-8.221, 11.672, 20.558], [-6.275, 15.488, 20.608], [-10.793, 12.913, 20.554], [-8.959, 16.891, 20.505], [-4.324, 9.759, 22.683], [-2.386, 13.634, 22.683], [-6.907, 11.051, 22.683], [-4.969, 14.926, 22.683], [-9.49, 12.342, 22.683], [-7.553, 16.217, 22.683], [-4.646, 12.342, 22.683], [-6.584, 8.467, 22.683], [-7.23, 13.634, 22.683], [-9.167, 9.759, 22.683], [-9.813, 14.926, 22.683], [-11.75, 11.051, 22.683], [-3.355, 11.696, 24.78], [-5.292, 7.822, 24.78], [-5.938, 12.988, 24.78], [-7.876, 9.113, 24.78], [-8.522, 14.28, 24.78], [-10.459, 10.405, 24.78], [-5.615, 10.405, 24.78], [-3.678, 14.28, 24.78], [-8.198, 11.696, 24.78], [-6.261, 15.571, 24.78], [-10.782, 12.988, 24.78], [-8.844, 16.863, 24.78]]}, "structure_relaxed_by_DFT": {"cell_angstrom": [[3.875, 7.75, 0.0], [-7.75, 3.875, 0.0], [0.0, 0.0, 30.28]], "elements": ["O", "O", "O", "O", "O", "Sr", "Sr", "Sr", "Sr", "Sr", "Ti", "Ti", "Ti", "Ti", "Ti", "O", "O", "O", "O", "O", "O", "O", "O", "O", "O", "Sr", "Sr", "Sr", "Sr", "Sr", "O", "O", "O", "O", "O", "O", "O", "O", "O", "O", "Sr", "Sr", "Sr", "Sr", "Sr", "Ti", "Ti", "Ti", "Ti", "Ti", "O", "O", "O", "O", "O", "O", "O", "O", "O", "O", "Sr", "Sr", "Sr", "Sr", "Sr", "O", "O", "O", "O", "O", "Pd", "Pd", "Pd", "Pd", "Pd", "Pd", "Cu", "Cu", "Cu", "Cu", "Cu", "Cu", "Pd", "Pd", "Pd", "Pd", "Pd", "Pd", "Cu", "Cu", "Cu", "Cu", "Cu", "Cu", "Pd", "Pd", "Pd", "Pd", "Pd", "Pd", "Cu", "Cu", "Cu", "Cu", "Cu", "Cu", "Pd", "Pd", "Pd", "Pd", "Pd", "Pd", "Cu", "Cu", "Cu", "Cu", "Cu", "Cu"], "positions_angstrom": [[-3.874, 3.878, 5.5], [-3.874, 7.753, 5.5], [0.001, 0.003, 5.5], [0.001, 3.878, 5.5], [0.001, 7.753, 5.5], [-1.941, 5.809, 5.659], [-1.941, 9.684, 5.659], [-5.816, 5.809, 5.659], [1.934, 5.809, 5.659], [-1.941, 1.934, 5.659], [-3.876, 3.873, 7.447], [-3.876, 7.748, 7.447], [-3.876, 11.623, 7.447], [-0.001, 3.873, 7.447], [-0.001, 7.748, 7.447], [-1.939, 3.872, 7.456], [-1.939, 7.747, 7.456], [-5.814, 3.872, 7.456], [1.936, 3.872, 7.456], [1.936, 7.747, 7.456], [-3.879, 5.811, 7.457], [-3.879, 9.686, 7.457], [-0.004, 1.936, 7.457], [-0.004, 5.811, 7.457], [-0.004, 9.686, 7.457], [-1.938, 5.812, 9.307], [-1.938, 9.687, 9.307], [-5.812, 5.812, 9.307], [1.938, 5.812, 9.307], [-1.938, 1.938, 9.307], [-3.875, 3.875, 9.466], [-3.875, 7.75, 9.466], [0.0, 0.0, 9.466], [0.0, 3.875, 9.466], [0.0, 7.75, 9.466], [-1.974, 5.817, 11.8], [-1.934, 9.675, 11.772], [-5.764, 5.811, 11.811], [1.926, 5.782, 11.764], [-1.934, 1.969, 11.757], [-3.887, 3.832, 11.929], [-3.888, 7.789, 11.93], [-0.008, -0.016, 11.929], [0.019, 3.856, 11.928], [0.031, 7.78, 11.925], [-1.933, 5.812, 13.688], [-1.933, 9.684, 13.796], [-5.81, 5.807, 13.762], [1.942, 5.813, 13.793], [-1.932, 1.936, 13.792], [-3.861, 5.808, 13.88], [-3.872, 9.684, 13.745], [0.014, 1.936, 13.749], [-0.015, 5.813, 13.772], [0.001, 9.684, 13.748], [-1.935, 3.898, 13.789], [-1.94, 7.73, 13.802], [-5.807, 3.877, 13.782], [1.944, 3.859, 13.787], [1.942, 7.749, 13.733], [-3.866, 3.853, 15.62], [-3.868, 7.766, 15.618], [-0.003, -0.012, 15.591], [0.004, 3.876, 15.591], [0.014, 7.758, 15.597], [-1.846, 5.809, 15.938], [-1.937, 9.688, 15.717], [-5.898, 5.795, 15.827], [1.964, 5.817, 15.695], [-1.944, 1.935, 15.682], [-4.396, 9.7, 18.372], [-2.4, 13.482, 18.022], [-6.984, 10.889, 18.429], [-5.034, 14.875, 18.407], [-9.561, 12.264, 18.348], [-7.61, 16.105, 18.511], [-4.759, 12.299, 18.441], [-6.549, 8.291, 18.435], [-7.252, 13.497, 18.406], [-9.404, 9.716, 17.836], [-9.842, 14.788, 18.343], [-11.872, 10.956, 18.501], [-3.372, 11.637, 20.45], [-5.301, 7.834, 20.558], [-5.951, 12.961, 20.522], [-7.943, 9.066, 20.39], [-8.547, 14.268, 20.48], [-10.426, 10.334, 20.412], [-5.644, 10.377, 20.495], [-3.602, 14.205, 20.355], [-8.226, 11.691, 20.466], [-6.27, 15.506, 20.526], [-10.793, 12.936, 20.455], [-8.962, 16.901, 20.424], [-4.329, 9.755, 22.579], [-2.392, 13.63, 22.579], [-6.913, 11.047, 22.579], [-4.975, 14.922, 22.579], [-9.496, 12.338, 22.579], [-7.558, 16.213, 22.579], [-4.652, 12.338, 22.579], [-6.59, 8.464, 22.579], [-7.235, 13.63, 22.579], [-9.173, 9.755, 22.579], [-9.819, 14.922, 22.579], [-11.756, 11.047, 22.579], [-3.36, 11.693, 24.676], [-5.298, 7.818, 24.676], [-5.944, 12.984, 24.676], [-7.881, 9.109, 24.676], [-8.527, 14.276, 24.676], [-10.465, 10.401, 24.676], [-5.621, 10.401, 24.676], [-3.683, 14.276, 24.676], [-8.204, 11.693, 24.676], [-6.267, 15.568, 24.676], [-10.788, 12.984, 24.676], [-8.85, 16.859, 24.676]]}, "notes_on_the_results": {"warnings": ["The ceramic's top, from which the height is taken, is at its highest O, and 0.21 Å above the bare face's. Of the atoms in its outer 1 Å, 2 of 5 O have risen by 0.10 to 0.21 Å. The rest have kept their heights within 0.1 Å."]}, "run_times": ["search of a film's placings with PET-MAD (118 atoms): 108 s on 16 vCPUs (AMD EPYC).", "r²SCAN+rVV10 relaxation of a slab, 5 runs (48 to 118 atoms): 46 to 328 s each on 16 vCPUs (AMD EPYC, Intel Xeon).", "r²SCAN+rVV10 levels of a slab (118 atoms): 121 s on 16 vCPUs (AMD EPYC)."]}